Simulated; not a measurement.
{"formula": "CaScAu4", "space_group": "P4/mmm", "property": "relaxed structure and formation energy", "method": {"name": "r²SCAN", "program": "dft", "known_error": "On alloys and other crystals with few anions or none in our tests, it missed measured formation enthalpies by 0.05 eV per atom and volumes by 1.5% on average. Its competing phases and elements may have used any of our builds. Put on one zero, their energies agreed within 0.13 meV per atom in nine of ten, but about one magnetic run in fifty ended in another state."}, "notes": ["A learned potential took the relaxation's first steps, and DFT finished it. No distortion of lower symmetry was looked for, except any that an order of spins or orbitals brings, so the crystal may be unstable against one.", "The values with spin–orbit coupling rest on a further run, with no atom moved. All the others leave it out.", "The hull is built from a list of measured and predicted phases of these elements, in the same method. Most of those were relaxed by a learned potential and then loosely by DFT, which in a few left the potential's cell as it was.", "In our tests the cohesive energies of 22 transition metals missed by 0.4 eV per atom on average, and a compound carries its elements' errors in proportion.", "The states at the Fermi level are averaged over about 0.1 eV.", "A label such as Au1 counts that element's sites, in the structure's order.", "The formation energy is relative to fcc Ca, hcp Sc (ferromagnetic in r²SCAN, unlike the real metal; the moments lower that metal by about 40 meV per Sc atom) and fcc Au.", "Our list of phases has no other structure of this formula, so none was compared."], "values": {"formation_energy_eV_per_atom": -0.75, "energy_above_hull_meV_per_atom": 68, "cohesive_energy_eV_per_atom": 4.05, "band_gap_eV": 0.0, "states_at_fermi_level_per_eV_per_atom": 0.45, "unenhanced_sommerfeld_coefficient_mJ_per_K2_per_mol_of_atoms": 1.06, "density_g_per_cm3": 12.27, "volume_Å3_per_atom": 19.69, "magnetic_order": "none", "formation_energy_with_spin_orbit_eV_per_atom": -0.751, "band_gap_with_spin_orbit_eV": 0.0, "states_at_fermi_level_with_spin_orbit_per_eV_per_atom": 0.46, "dimensions_of_bonding": 3, "is_polar": false, "nearest_neighbours_Å": {"Au–Au": 2.83, "Sc–Au": 2.91, "Ca–Au": 3.01}, "neighbours": {"Ca": "10 Au (8 at 3.01 and 2 at 3.07 Å)", "Sc": "10 Au (2 at 2.91 and 8 at 2.93 Å) and 4 Sc at 3.63 Å", "Au1": "5 Au (1 at 2.83 and 4 at 2.97 Å), 4 Sc at 2.93 Å and 1 Ca at 3.07 Å", "Au2": "1 Sc at 2.91 Å, 5 Au (4 at 2.97 and 1 at 3.16 Å) and 4 Ca at 3.01 Å"}, "shortest_distances_of_other_pairs_Å": {"Ca–Ca": 3.63}, "lowest_mixture_of_other_formulas": [{"formula": "CaAu2", "space_group": "Imma", "share_of_atoms": 0.5, "formation_energy_eV_per_atom": -0.763, "structure_is_from": "the Materials Project"}, {"formula": "ScAu2", "space_group": "I4/mmm", "share_of_atoms": 0.5, "formation_energy_eV_per_atom": -0.874, "structure_is_from": "the Materials Project"}], "energy_above_that_mixture_meV_per_atom": 68}, "structure": {"cell": {"a": 3.627, "c": 8.978}, "sites": [["Ca", "1a", 0, 0, 0], ["Sc", "1d", 0.5, 0.5, 0.5], ["Au", "2g", 0, 0, 0.3424], ["Au", "2h", 0.5, 0.5, 0.1761]], "relaxed_in": "r²SCAN", "before_relaxation": {"source": "a calculated one from the Alexandria database", "space_group": "P4/mmm", "cell": {"a": 3.647, "c": 9.087}, "sites": [["Ca", "1a", 0, 0, 0], ["Sc", "1d", 0.5, 0.5, 0.5], ["Au", "2g", 0, 0, 0.3428], ["Au", "2h", 0.5, 0.5, 0.1763]]}}, "notes_on_the_results": {"notes": ["No lower state came from starting with parallel or opposed spins."]}, "run_times": {"relaxation_and_ground_state": ["The learned potential PET-MAD, first guess at the structure, which DFT may not use (6 atoms): 13 s on 4 vCPUs (AMD EPYC).", "r²SCAN single point, 10 runs: from 7 s (6 atoms, 256 k-points, light settings) to 35 s (12 atoms, 128 k-points, spin-polarised, light settings) on 4 vCPUs (AMD EPYC), summing to 2.8 min.", "r²SCAN relaxation (6 atoms, 300 k-points, 5 steps): 15 s on 4 vCPUs (AMD EPYC).", "r²SCAN single point with band energies (6 atoms, 384 k-points, bands at 178 k-points): 16 s on 4 vCPUs (AMD EPYC).", "r²SCAN single point with density of states (6 atoms, 144 k-points, 1,152-point k-mesh for the density of states): 16 s on 4 vCPUs (AMD EPYC).", "r²SCAN+SOC single point with density of states (6 atoms, 144 k-points, 1,152-point k-mesh for the density of states): 14 s on 16 vCPUs (AMD EPYC).", "Together these used 19 vCPU-minutes."]}}